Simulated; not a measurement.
{"title": "Ge₂H₆(g) → GeH₃* + GeH₃*, at the two atoms of one dimer (bare Si and bare Ge) on otherwise H-covered Si₀.₇₅Ge₀.₂₅(001)-2×1, strained to the lattice of Si (−1.0%)", "sort": "dissociative adsorption", "process": "epitaxy on Si₀.₇₅Ge₀.₂₅ from the vapour, or its doping, pretreatment or contamination", "equation": "Ge₂H₆(g) → GeH₃* + GeH₃*", "surface": "H-covered Si₀.₇₅Ge₀.₂₅(001)-2×1, strained to the lattice of Si (−1.0%): rows of dimers, eight to a cell. Each dangling bond bears H, except at the reacting site. The site is the two atoms of one dimer (Si and Ge), which are bare. What it costs to uncover a site isn't counted. In the equation, * marks a group on the surface.", "molecules": ["digermane"], "series": [{"series": "dissociative adsorption, as the crystal changes (reaction: Ge₂H₆(g) → GeH₃* + GeH₃*; face: (001)-2×1; cover of the other sites: H; strain: that of growth on Si; at the two atoms of one dimer (bare Si and bare Ge))", "what_changes": "the crystal", "here": "Si₀.₇₅Ge₀.₂₅"}, {"series": "dissociative adsorption, as the site's atoms change (reaction: Ge₂H₆(g) → GeH₃* + GeH₃*; crystal: Si₀.₇₅Ge₀.₂₅; face: (001)-2×1; cover of the other sites: H; site: the two atoms of one dimer; strain: that of growth on Si)", "what_changes": "the site's atoms", "here": "at the two atoms of one dimer (bare Si and bare Ge)"}, {"series": "dissociative adsorption, as the reaction changes (crystal: Si₀.₇₅Ge₀.₂₅; face: (001)-2×1; cover of the other sites: H; strain: that of growth on Si; at the two atoms of one dimer (bare Si and bare Ge))", "what_changes": "the reaction", "here": "Ge₂H₆(g) → GeH₃* + GeH₃*"}], "method": {"slab": "The slab has 7 atomic layers, and was built, before its strain, at the weighted mean of the r²SCAN+rVV10 lattice constants of Si and Ge. Its atoms are in one fixed random arrangement, apart from the site's, and other arrangements would give other values. Its lowest two layers are held, as is the underside's ending of H. The top's reconstruction and cover were chosen, and weren't tested against others. For this record DFT relaxed all but the 64 held atoms of the slab's 158 (Ge₂₈Si₈₄H₄₆), in a periodic cell of 15.37 by 15.37 Å at 90° (2.36 nm²) that is 27.5 Å high.", "dft": "Plane-wave PAW DFT in our DFT code, with a cutoff of 510 eV (around which the plane waves fade out), the single k-point (0.25, 0.25), Gaussian smearing of 0.02 eV and a dipole correction. Each gas is one molecule in a box, at the same cutoff. Structures were converged on r²SCAN+rVV10's own forces, to 0.03 eV/Å unless a doubt says otherwise, by our optimiser, in which a learned potential only chooses the next point. Each energy is then a single point with a search for lower electronic states, magnetic ones included. The values in HSE06-D3(BJ), rev-vdW-DF2, RPBE and ωB97M-V are such single points on r²SCAN+rVV10's structures, and not those methods' own minima or saddles. RPBE has no dispersion term, so can put a state that dispersion binds, as it does a large adsorbed molecule, far too high.", "search": "Paths were searched with the potential PET-MAD (PET-MAD-S 1.6, learned from r²SCAN without spin), with D3(BJ) added. From 2 choices of reacting atoms it relaxed 101 poses with the bonds half made, tried to climb from 17 of them to saddles, and drove the bonds from 10 other starts, and found 11 paths, repeats included. The choices were of these sorts: GeH₃ goes to the Si atom and GeH₃ to the Ge atom; GeH₃ goes to the Ge atom and GeH₃ to the Si atom. 2 of the lowest paths were then tried in DFT. The record gives one that runs downhill from the gas if there is one, and otherwise the lowest, preferring those without side reactions. Each saddle has a negative curvature in DFT, and was followed down on both sides. A lower path, or another reaction altogether, may exist. Any barrier between the gas and the path's start wasn't searched for in DFT.", "zero_point_terms": "They are harmonic, from the vibrations of 14 atoms at and around the reacting bonds, with all the others held. Each is for r²SCAN+rVV10's own states, and needn't suit a method whose value is between others.", "warnings": "The optimiser's points go through the program's interface for dynamics, which can warn of a trajectory's energy whenever the search jumps to an unrelated structure. A real change of electronic state at a given structure shows against its single point, and is then listed as a doubt."}, "known_errors": ["This sort of step missed our check against measurements. Against 3 measured activation energies of hydrides' and HCl's sticking on Si(001) and Ge(001), with zero-point terms added and the lowest of our mechanisms for each, r²SCAN+rVV10 was off by 0.33 eV on average (98% of their mean size), and too low in each. On the same structures the error was 0.26 eV (77%) in HSE06-D3(BJ), 0.21 eV (62%) in rev-vdW-DF2, 0.19 eV (57%) in RPBE. An apparent activation energy of sticking is only a rough measure of the saddle's energy from the gas.", "In 94 random steps of this kind, a second search with two to four times the tries found a path more than 0.1 eV lower, or one with no barrier, in 6, where barriers averaged 1.0 eV. Six slower ones hadn't ended, and neither search can find a mechanism that wasn't among its routes.", "On our structures, mostly of non-metals, VASP's single points repeated 133 of r²SCAN+rVV10's barriers to 0.008 eV on average (1% of their mean size), and 159 reaction energies to 0.012 eV (1%). A finer k-mesh moved such values by under 0.01 eV on average (under 1%), and by 0.17 eV at most.", "Energies are electronic ones, extrapolated to no smearing, with no zero-point, thermal or entropy terms and no spin–orbit coupling. They hold for this slab and coverage, and the slab's size wasn't varied for this case."], "doubts": ["Some of these results are doubtful; see the notes after them."], "reacting_bonds": {"site_and_mechanism": "GeH₃ goes to the Ge atom and GeH₃ to the Si atom", "bonds_to_form": ["Ge159–Ge12", "Ge160–Si11"], "bonds_to_break": ["Ge159–Ge160"]}, "outcome": "One saddle was found on the path.", "values": [{"quantity": "barrier", "definition": "The energy of the saddle less that of the adsorbed complex. The path itself starts 0.06 eV above the latter, and no barrier between those two was calculated.", "eV": {"r²SCAN+rVV10": 0.81, "HSE06-D3(BJ)": 0.87, "rev-vdW-DF2": 0.79, "RPBE": 0.62, "ωB97M-V": 1.01}, "agreement": "The slab's 4 methods with dispersion span 0.22 eV, or 27% of r²SCAN+rVV10's value.", "zero_point_term_to_add_eV": {"r²SCAN+rVV10": -0.06}}, {"quantity": "saddle's energy from the gas", "definition": "The energy of the saddle less that of the reactants apart. It's negative where the saddle lies below the gas's level.", "eV": {"r²SCAN+rVV10": 0.22, "HSE06-D3(BJ)": 0.08, "rev-vdW-DF2": 0.23, "RPBE": 0.82, "ωB97M-V": 0.32}, "agreement": "The slab's 4 methods with dispersion agree on the sign, and span 0.24 eV, or 109% of r²SCAN+rVV10's value. RPBE, without dispersion, has the same sign as r²SCAN+rVV10.", "zero_point_term_to_add_eV": {"r²SCAN+rVV10": -0.04}}, {"quantity": "reverse barrier, with further reactions", "definition": "The energy of the saddle less that of the path's end. It isn't that of the equation as written, since other bonds have changed too (in the path's end, Si11–H161 formed).", "eV": {"r²SCAN+rVV10": 1.27, "HSE06-D3(BJ)": 1.32, "rev-vdW-DF2": 1.18, "RPBE": 1.05, "ωB97M-V": 1.5}, "agreement": "The slab's 4 methods with dispersion span 0.32 eV, or 25% of r²SCAN+rVV10's value.", "zero_point_term_to_add_eV": {"r²SCAN+rVV10": -0.02}}, {"quantity": "largest rise", "definition": "Each method's own largest rise from one state to a later one, between the reactants and the products, among the states that it calculated. In r²SCAN+rVV10 it's from the adsorbed complex to the saddle.", "eV": {"r²SCAN+rVV10": 0.81, "HSE06-D3(BJ)": 0.87, "rev-vdW-DF2": 0.79, "RPBE": 0.82, "ωB97M-V": 1.01}, "agreement": "The slab's 4 methods with dispersion span 0.22 eV, or 27% of r²SCAN+rVV10's value.", "zero_point_term_to_add_eV": {"r²SCAN+rVV10": -0.06}}, {"quantity": "adsorption energy", "definition": "The energy of the adsorbed complex less that of the reactants apart. It's negative where the gas binds, before it reacts. Only places near the reacting sites were searched.", "eV": {"r²SCAN+rVV10": -0.59, "HSE06-D3(BJ)": -0.78, "rev-vdW-DF2": -0.56, "RPBE": 0.21, "ωB97M-V": -0.69}, "agreement": "The slab's 4 methods with dispersion agree on the sign, and span 0.22 eV, or 37% of r²SCAN+rVV10's value. RPBE, without dispersion, has the opposite sign to r²SCAN+rVV10.", "zero_point_term_to_add_eV": {"r²SCAN+rVV10": 0.02}}, {"quantity": "reaction energy, with further reactions", "definition": "The energy of the path's end less that of the reactants apart. It's negative where the step releases energy. The product is the minimum in which this path ends, and may not be the lowest. It isn't that of the equation as written, since other bonds have changed too (in the path's end, Si11–H161 formed).", "eV": {"r²SCAN+rVV10": -1.05, "HSE06-D3(BJ)": -1.24, "rev-vdW-DF2": -0.95, "RPBE": -0.23, "ωB97M-V": -1.18}, "agreement": "The slab's 4 methods with dispersion agree on the sign, and span 0.29 eV, or 28% of r²SCAN+rVV10's value. RPBE, without dispersion, has the same sign as r²SCAN+rVV10.", "zero_point_term_to_add_eV": {"r²SCAN+rVV10": -0.02}}, {"quantity": "reaction energy to the lowest product found", "definition": "The same equation's energy, to the lowest product of a separate search over sites and conformers, which a learned potential proposed and DFT relaxed. No path to that product was calculated. This case's series take this value. Its route or site, before it relaxed: GeH₃ goes to the Ge atom and GeH₃ to the Si atom. In it Si11 is bonded to Si27, Ge160, Ge23 and Ge12; Ge12 is bonded to Si24, Si28, Ge159 and Si11; Ge159 is bonded to H166, H165, H164 and Ge12; Ge160 is bonded to H162, H163, H161 and Si11.", "eV": {"r²SCAN+rVV10": -2.39, "HSE06-D3(BJ)": -2.61, "rev-vdW-DF2": -2.11, "RPBE": -1.49, "ωB97M-V": -2.53}, "agreement": "The slab's 4 methods with dispersion agree on the sign, and span 0.50 eV, or 21% of r²SCAN+rVV10's value. RPBE, without dispersion, has the same sign as r²SCAN+rVV10."}], "rate_constants": {"about": "log₁₀ of rates in s⁻¹ over one saddle at one site, by harmonic transition-state theory. Each takes its method's energies, and r²SCAN+rVV10's quantum vibrations of the atoms that the zero-point terms cover, with those under 50 cm⁻¹ raised to that. The spread is that of the methods with dispersion. It isn't the whole error, since tunnelling, other paths, anharmonic motion and the other atoms' entropy are left out. None is given where a barrier is too low for the theory, or from a molecule that the method binds by under 3kT. They haven't been checked against measurements, and aren't rates of growth or etching.", "tables": [{"of": "From the gas over the saddle. It's for a free site and an ideal gas at 1 Torr, and holds while adsorbed molecules mostly desorb again. None is given where they would mostly fill the site.", "rates": [{"celsius": 400, "log10_per_second": {"r²SCAN+rVV10": -0.2, "HSE06-D3(BJ)": 0.8, "rev-vdW-DF2": -0.3, "RPBE": -4.7, "ωB97M-V": -0.9}, "spread_in_decades": 1.7}, {"celsius": 600, "log10_per_second": {"r²SCAN+rVV10": 0.3, "HSE06-D3(BJ)": 1.1, "rev-vdW-DF2": 0.2, "RPBE": -3.2, "ωB97M-V": -0.3}, "spread_in_decades": 1.4}, {"celsius": 800, "log10_per_second": {"r²SCAN+rVV10": 0.7, "HSE06-D3(BJ)": 1.3, "rev-vdW-DF2": 0.6, "RPBE": -2.2, "ωB97M-V": 0.2}, "spread_in_decades": 1.1}, {"celsius": 1000, "log10_per_second": {"r²SCAN+rVV10": 0.9, "HSE06-D3(BJ)": 1.5, "rev-vdW-DF2": 0.9, "RPBE": -1.5, "ωB97M-V": 0.5}, "spread_in_decades": 1.0}]}, {"of": "From the adsorbed complex over the saddle. The molecule can desorb instead, so this doesn't rank gases by how readily they react.", "rates": [{"celsius": 400, "log10_per_second": {"r²SCAN+rVV10": 6.9, "HSE06-D3(BJ)": 6.5, "rev-vdW-DF2": 7.1, "RPBE": null, "ωB97M-V": 5.4}, "spread_in_decades": 1.7}, {"celsius": 600, "log10_per_second": {"r²SCAN+rVV10": 8.2, "HSE06-D3(BJ)": 7.9, "rev-vdW-DF2": 8.4, "RPBE": null, "ωB97M-V": 7.1}, "spread_in_decades": 1.3}, {"celsius": 800, "log10_per_second": {"r²SCAN+rVV10": 9.1, "HSE06-D3(BJ)": 8.8, "rev-vdW-DF2": 9.2, "RPBE": null, "ωB97M-V": 8.1}, "spread_in_decades": 1.1}, {"celsius": 1000, "log10_per_second": {"r²SCAN+rVV10": 9.6, "HSE06-D3(BJ)": 9.4, "rev-vdW-DF2": 9.7, "RPBE": null, "ωB97M-V": 8.8}, "spread_in_decades": 0.9}]}]}, "states": {"about": "All of these are r²SCAN+rVV10's, unless a key names another method. An atom's number is its place in the cell, and a bonded neighbour is any atom within about 1.3 times the sum of the covalent radii, which at a saddle can be a mere contact. Energies count from the surface before the step, with any arriving gas far away. An imaginary wavenumber is from DFT's curvature along a direction that the optimiser's model gave, so its size is a lower limit. Stiff vibrations are the harmonic ones above 1300 cm⁻¹, of the atoms around the reacting bonds alone. Bader's charges are left out where their basins were doubtful, and on a slab with covalent bonds between like atoms, where their signs can mislead. Löwdin's are on another scale, and are too positive by the electrons that their orbitals miss, as their mean shows. A slab's gap and edges are those of the whole thin slab at its k-points, surface states and underside included, so they aren't the material's own. Those points omit Γ, so they can overstate even the slab's gap, and serve only to compare states. Where a molecule has no bound empty level, its LUMO is a state of its box. The dipole is the whole cell's, and is positive where its positive end is on top.", "in_order": [{"state": "the surface before the step", "is": "a minimum", "bonded_neighbours_Å": {"Si11": "Si27 2.32, Ge23 2.35, Ge12 2.39", "Ge12": "Si11 2.39, Si24 2.46, Si28 2.46"}, "loewdin_charges_e": {"Si11": 0.28, "Ge12": -0.19, "mean of all atoms": 0.04}, "gap_eV": {"r²SCAN+rVV10": 1.24, "HSE06-D3(BJ)": 1.66}, "band_edges_from_the_vacuum_eV": {"r²SCAN+rVV10": {"highest_filled": -5.2, "lowest_empty": -3.96}, "HSE06-D3(BJ)": {"highest_filled": -5.4, "lowest_empty": -3.74}}, "dipole_e_Å": 0.17}, {"state": "the arriving gas", "is": "a molecule of Ge₂H₆", "lengths_Å": {"Ge159–Ge160": 2.4}, "stiff_vibrations_per_cm": [2136, 2141, 2145, 2146, 2155, 2156], "bonded_neighbours_Å": {"Ge159": "H166 1.52, H165 1.52, H164 1.52, Ge160 2.40", "Ge160": "H162 1.52, H163 1.52, H161 1.52, Ge159 2.40"}, "loewdin_charges_e": {"Ge159": 0.28, "Ge160": 0.28, "mean of all atoms": 0.04}, "homo_lumo_gap_eV": {"r²SCAN+rVV10": 6.99, "HSE06-D3(BJ)": 7.16}}, {"state": "the adsorbed complex", "is": "a minimum off the path, the lowest that was found with the gas whole, which may lie at another site", "energy_eV": -0.59, "lengths_Å": {"Ge159–Ge160": 2.4, "H161–Si11": 1.78, "Ge160–Si11": 3.19}, "stiff_vibrations_per_cm": [1715, 2134, 2149, 2157, 2168, 2180], "bonded_neighbours_Å": {"Si11": "H161 1.78, Si27 2.33, Ge23 2.38, Ge12 2.46", "Ge159": "H166 1.52, H165 1.52, H164 1.52, Ge160 2.40", "Ge160": "H162 1.52, H163 1.52, H161 1.61, Ge159 2.40", "H161": "Ge160 1.61, Si11 1.78"}, "loewdin_charges_e": {"Si11": 0.27, "Ge159": 0.29, "Ge160": 0.38, "H161": -0.06, "mean of all atoms": 0.04}, "gap_eV": {"r²SCAN+rVV10": 1.52, "HSE06-D3(BJ)": 1.95}, "dipole_e_Å": 0.57, "other_bonds_since_the_reactants": "Si11–H161 formed"}, {"state": "the path's start", "is": "a minimum", "energy_eV": -0.53, "lengths_Å": {"Ge159–Ge12": 3.91, "Ge160–Si11": 3.05, "Ge159–Ge160": 2.4}, "other_bonds_since_the_reactants": "Si11–H161 formed"}, {"state": "the saddle", "is": "a saddle", "energy_eV": 0.22, "lengths_Å": {"Ge159–Ge12": 2.75, "Ge160–Si11": 2.92, "Ge159–Ge160": 2.64}, "angles_deg": {"Ge160–Ge159–Ge12": 77, "Ge159–Ge160–Si11": 96}, "imaginary_wavenumber_per_cm": 219, "stiff_vibrations_per_cm": [1637, 1943, 1959, 2015, 2025, 2122], "bonded_neighbours_Å": {"Si11": "H161 1.62, Si27 2.33, Ge23 2.37, Ge12 2.44, Ge160 2.92", "Ge12": "Si28 2.42, Si24 2.42, Si11 2.44, Ge159 2.75", "Ge159": "H166 1.53, H164 1.54, H165 1.55, Ge160 2.64, Ge12 2.75", "Ge160": "H162 1.55, H163 1.56, H161 1.74, Ge159 2.64, Si11 2.92"}, "loewdin_charges_e": {"Si11": 0.24, "Ge12": -0.17, "Ge159": 0.3, "Ge160": 0.28, "mean of all atoms": 0.04}, "gap_eV": {"r²SCAN+rVV10": 1.6, "HSE06-D3(BJ)": 2.01}, "dipole_e_Å": 0.27, "other_bonds_since_the_reactants": "Si11–H161 formed"}, {"state": "the path's end", "is": "a minimum", "energy_eV": -1.05, "lengths_Å": {"Ge159–Ge12": 2.41, "Ge160–Si11": 2.81, "Ge159–Ge160": 4.25}, "stiff_vibrations_per_cm": [1512, 1879, 1899, 2122, 2137, 2145], "bonded_neighbours_Å": {"Si11": "H161 1.67, Si27 2.35, Ge23 2.38, Ge12 2.44, Ge160 2.81", "Ge12": "Si28 2.39, Si24 2.40, Si11 2.44, Ge159 2.41", "Ge159": "H166 1.52, H165 1.53, H164 1.53, Ge12 2.41", "Ge160": "H163 1.58, H162 1.59, H161 1.70, Si11 2.81"}, "loewdin_charges_e": {"Si11": 0.29, "Ge12": -0.07, "Ge159": 0.28, "Ge160": 0.07, "mean of all atoms": 0.04}, "gap_eV": {"r²SCAN+rVV10": 1.96, "HSE06-D3(BJ)": 2.41}, "dipole_e_Å": 0.14, "other_bonds_since_the_reactants": "Si11–H161 formed"}]}, "structures": {"about": "Positions in Å of the reacting groups and the atoms that hold them, with the vacuum along +z. The slab is periodic in its plane, so two bonded atoms may be printed a cell apart. The minima and saddles are r²SCAN+rVV10's.", "the path's start": "Si11 8.70 7.74 14.91; Ge12 11.07 7.70 15.54; Ge23 7.79 5.77 13.95; Si24 11.41 5.84 13.98; Si27 7.84 9.65 13.89; Si28 11.43 9.54 13.95; Ge159 9.57 9.05 18.89; Ge160 8.10 7.44 17.89; H161 7.76 7.95 16.39; H162 8.66 6.04 17.70; H163 6.68 7.36 18.45; H164 9.90 10.12 17.86; H165 8.82 9.67 20.07; H166 10.81 8.34 19.37", "the saddle": "Si11 8.54 7.75 15.00; Ge12 10.95 7.70 15.34; Ge23 7.78 5.75 13.97; Si24 11.43 5.78 13.95; Si27 7.83 9.66 13.89; Si28 11.44 9.59 13.92; Ge159 11.33 8.23 18.02; Ge160 8.76 7.63 17.91; H161 7.85 7.95 16.46; H162 8.62 6.09 17.78; H163 7.53 8.04 18.77; H164 12.47 9.14 17.49; H165 10.99 8.97 19.34; H166 11.88 6.86 18.42", "the path's end": "Si11 8.43 7.73 15.16; Ge12 10.87 7.71 15.19; Ge23 7.79 5.78 13.96; Si24 11.42 5.75 13.94; Si27 7.84 9.62 13.91; Si28 11.44 9.64 13.89; Ge159 11.71 7.81 17.46; Ge160 7.51 7.25 17.77; H161 7.98 8.40 16.62; H162 8.65 6.28 17.23; H163 6.42 6.64 16.80; H164 13.15 8.34 17.44; H165 10.85 8.76 18.28; H166 11.69 6.43 18.10"}, "notes_on_the_results": {"doubts": ["At the path's end one of a fragment's own H atoms bridges to its site. The equation's product has no such bridge, and the way on to it wasn't calculated.", "By the path's end, Si11–H161 formed too. The equation doesn't show that, and the energies include it."]}, "run_times": ["relaxations with the learned potential PET-MAD and D3(BJ) (158 atoms): 57 s on 8 vCPUs (AMD EPYC).", "r²SCAN+rVV10 relaxation in our DFT code, with the learned potential PET-MAD choosing the steps, 9 runs (158 to 166 atoms): 72 to 340 s each on 16 vCPUs (AMD EPYC).", "r²SCAN+rVV10 single point in our DFT code, with a search for lower electronic states, 12 runs (158 to 166 atoms): 159 to 299 s each on 16 vCPUs (AMD EPYC, Intel Xeon).", "search for the step's paths with the learned potential PET-MAD and D3(BJ) (166 atoms): 2,521 s on 16 vCPUs (AMD EPYC).", "r²SCAN+rVV10 relaxation of a molecule in our DFT code, with the learned potential PET-MAD choosing the steps (8 atoms): 21 s on 8 vCPUs (AMD EPYC).", "r²SCAN+rVV10 single point of a molecule in our DFT code, with a search for lower electronic states (8 atoms): 20 s on 8 vCPUs (AMD EPYC).", "r²SCAN+rVV10 search for saddles and their ends in our DFT code, with the learned potential PET-MAD choosing the steps (166 atoms): 943 s on 16 vCPUs (AMD EPYC).", "rev-vdW-DF2 single point of a molecule in our DFT code, with a search for lower electronic states (8 atoms): 14 s on 8 vCPUs (AMD EPYC).", "RPBE single point of a molecule in our DFT code, with a search for lower electronic states (8 atoms): 6 s on 8 vCPUs (AMD EPYC).", "HSE06-D3(BJ) single point of a molecule in our DFT code, with a search for lower electronic states (8 atoms): 18 s on 8 vCPUs (AMD EPYC).", "ωB97M-V single point of a molecule in our DFT code, with a search for lower electronic states (8 atoms): 39 s on 8 vCPUs (AMD EPYC).", "rev-vdW-DF2 single point in our DFT code, with a search for lower electronic states, 2 runs (158 to 166 atoms): 99 to 109 s each on 16 vCPUs (AMD EPYC).", "RPBE single point in our DFT code, with a search for lower electronic states, 2 runs (158 to 166 atoms): 95 to 130 s each on 16 vCPUs (AMD EPYC).", "HSE06-D3(BJ) single point in our DFT code, with a search for lower electronic states, 2 runs (158 to 166 atoms): 23 to 41 s each on one H200.", "ωB97M-V single point in our DFT code, with a search for lower electronic states, 2 runs (158 to 166 atoms): 88 to 95 s each on one H200.", "rev-vdW-DF2 single points on 3 structures in our DFT code, with a search for lower electronic states (166 atoms): 420 s on 16 vCPUs (AMD EPYC).", "RPBE single points on 3 structures in our DFT code, with a search for lower electronic states (166 atoms): 383 s on 16 vCPUs (AMD EPYC).", "HSE06-D3(BJ) single points on 3 structures in our DFT code, with a search for lower electronic states (166 atoms): 94 s on one H200.", "ωB97M-V single points on 3 structures in our DFT code, with a search for lower electronic states (166 atoms): 273 s on one H200.", "r²SCAN+rVV10 force constants by finite differences in our DFT code, 4 runs (158 to 166 atoms): 536 to 1,788 s each on 16 vCPUs (AMD EPYC).", "r²SCAN+rVV10 force constants by finite differences in our DFT code (8 atoms): 106 s on 8 vCPUs (AMD EPYC).", "search for the lowest product with the learned potential PET-MAD and D3(BJ) (166 atoms): 489 s on 16 vCPUs (AMD EPYC)."]}